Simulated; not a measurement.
{"property": "binding of a point defect to a dislocation", "host": "GaAs", "host_structure": "zinc-blende", "dislocation": "30° Shockley partial", "burgers_vector": "1/6⟨112⟩, 2.31 Å long", "line": "⟨110⟩", "glide_plane": "{111}", "core": "Ga core", "form": "glide set, with its core atoms paired along the line", "defect": "Be in place of Ga", "series": ["Substitutes for Ga, and its vacancy, at the 30° Shockley partial (Ga core) in GaAs, by defect", "Be in place of Ga at the dislocations of GaAs, by dislocation"], "definition": "The defect's energy in the perfect crystal less that at its best place found at the core, each over the same cell without it, so that a positive value means attraction. The defect is defined by the atoms added and removed, and may take any shape. The main value has the Fermi level at the middle of each method's own gap, and on each side the charge that HSE06 makes stable there, among those found. The cores' own bands keep their filling.", "cell": "A periodic cell of 576 atoms, 16.0 Å long along the line, has two straight dislocations of opposite sign, joined by a ribbon of intrinsic stacking fault. Each lies 19 Å from the nearest other, and the cell was strained to cancel its mean stress, except along the line. The two cores are chemically unlike, and can carry opposite charges, which shifts each one's electrostatic potential. One dislocation takes the defect.", "method": "Plane-wave PAW DFT in our DFT code, at 0 K, with no vibrations or spin–orbit coupling. Every run has a cutoff of 330 eV (the middle of its fade, and below the program's default for many elements), with our DFT code's larger frozen core for As, and Gaussian smearing of 0.01 eV. r²SCAN relaxed the structures, at its own lattice. The values in HSE06 and a dielectric-dependent r²SCAN hybrid (8.6% exact exchange, which is 1/ε∞ in r²SCAN) are single points on those. Each supercell's energy follows our DFT code's search for lower electronic states, magnetic ones included. The reference is a perfect supercell of 576 atoms with the same length along the line. Forces are under 0.02 eV/Å, at the k-point (¼, ¼, ¼). Charged cells have Kumagai and Oba's correction, with r²SCAN's static permittivity (a mean of 13.7), and the two cells are aligned by the potential at the atoms farthest from the cores. A charge counts only where our own test finds its carriers bound to the defect, and not spread through the cell or along a core. A carrier that only a hybrid's own relaxation would trap is missed.", "search": "At the core the learned potential PET-MAD made 62 relaxations, from unlike sites and from random leaps. At each charge of the main search another learned potential relaxed 41 starts. DFT relaxed 22 structures: the lowest of those and some sites picked for their strain or bonding, and at other charges its own lowest and some with a bond opened, and some for their likeness to the crystal's best. The perfect crystal was searched likewise, with 3 in DFT.", "known_errors": "This kind of calculation missed its small check against measurements. In Si, r²SCAN binds neutral O 44% and neutral B 90% more strongly than measured, and neutral Au 53% more weakly, though measurements average over sites. A weaker check of sites, mostly against images of nitride alloys, passed with 9 of 10: in eight cases in GaN, AlN and diamond (four from one experiment) r²SCAN puts the solute on the observed side of the core, as its size alone would, and in GaN it picks the dislocation that gathers more Al, but not the one that gathers more Mg. Binding energies in other hosts, and the charge levels, are unchecked. In 15 repeats, a cell with 1.8 times the atoms changed r²SCAN's binding by 0.025 eV (3%) on average, and by up to 0.08 eV (20%) for a charged dopant in GaAs. In 5, a longer line changed it by 0.016 eV (1%) on average. In 29 random cases, two searches from different seeds, one twice as wide and neither with exchanges of atoms, gave main values within 0.05 eV in 25. For a vacancy and an interstitial in SiC they differed by 0.6 and 0.7 eV (19 and 66%). In 6 cases the energy at some charge differed by over 0.1 eV, so the other charges and the levels are less sure. On 67 bindings in 14 semiconductors, r²SCAN in VASP differed by 0.024 eV (2%) on average, and at most by 0.18 eV (43%), for Cu in InP. That leaves out five in which VASP ended in another spin state, and those in which it gave no value. In 58 tests of r²SCAN, PBEsol and RPBE on small cells, these settings gave forces within 0.5% of those at 600 eV with the default cores.", "doubts": ["A charged defect's binding here includes the electrostatic potential of a charged line, which depends on the distance to the other core, and in a real crystal on its screening."], "charge": {"at_the_core": 1, "in_the_perfect_crystal": -1}, "binding_energy_eV": {"r²SCAN": 0.14, "HSE06": 0.2, "dielectric-dependent r²SCAN hybrid": 0.18}, "agreement": "All find attraction. They span 0.06 eV, or 35% of their mean size.", "by_charge": {"+3": {"r²SCAN at the core": "3 As at 2.19–2.20 Å, 0.0 μB, but not stable while the clean core is neutral, so the core itself may hold these carriers", "r²SCAN in the perfect crystal": "not calculated"}, "+2": {"r²SCAN at the core": "3 As at 2.19–2.20 Å, 1.0 μB, but not stable while the clean core is neutral, so the core itself may hold these carriers", "r²SCAN in the perfect crystal": "not calculated"}, "+1": {"r²SCAN at the core": "3 As at 2.19–2.20 Å, 0.0 μB", "r²SCAN in the perfect crystal": "leaves holes in a band"}, "0": {"r²SCAN at the core": "4 As at 2.23–2.29 Å, 1.0 μB", "r²SCAN in the perfect crystal": "leaves holes in a band"}, "−1": {"r²SCAN at the core": "4 As at 2.24–2.31 Å, 0.0 μB", "r²SCAN in the perfect crystal": "4 As at 2.29 Å, 0.0 μB", "binding_eV": {"r²SCAN": -0.1, "HSE06": -0.1}}}, "charge_levels": {"about": "Transitions between the charges that count, in eV above the perfect crystal's valence edge, so with no shallow, hydrogen-like ones. HSE06 has only the charges that r²SCAN makes stable in or near its gap, at the core or in the crystal. The core's are given only within the window in which the clean core stays neutral, as judged by the clean array's bands and by opening a bond to trap two carriers.", "r²SCAN": {"crystal's_gap": 0.96, "in_the_perfect_crystal": "none found", "window": [0.18, 0.88], "at_the_core": {"+1/−1": 0.6}, "binding_eV_with_the_Fermi_level_at_the_window's_ends": [0.74, -0.1]}, "HSE06": {"crystal's_gap": 1.36, "in_the_perfect_crystal": "none found", "window": [0.42, 1.27], "at_the_core": {"+1/−1": 0.83}, "binding_eV_with_the_Fermi_level_at_the_window's_ends": [0.72, -0.1]}}, "by_place": {"about": "r²SCAN's binding at each unlike place that it relaxed, with the charge −1 there and in the perfect crystal. It leaves out 3 where the defect didn't hold that charge or the other dislocation changed, which may be lower.", "columns": ["x from the core's middle (Å)", "y", "the clean site's volume (% over the crystal's)", "nearest atoms", "binding (eV)"], "rows": [[11.1, -9.4, 0.0, "4 As at 2.29–2.30 Å", 0.02, "between the dislocations"], [-1.0, 3.8, -1.4, "4 As at 2.24–2.31 Å", -0.1], [2.4, 3.8, -2.8, "4 As at 2.24–2.33 Å", -0.12], [-3.1, 0.5, 0.2, "4 As at 2.28–2.31 Å", -0.15], [-1.1, 3.9, -4.7, "4 As at 2.23–2.29 Å", -0.18], [1.9, -2.7, 5.0, "4 As at 2.31–2.40 Å", -0.21]]}, "structures_in_r²SCAN": {"about": "Of the main states. Atoms are given in Å from the guest, with z along the line, and at the core y normal to {111}. The crystal's nearest neighbours are 2.45 Å apart. A Löwdin charge depends on its basis, and suits only a comparison of the two places.", "clean_core": {"period_ang": 8.02, "in_8.02_ang_of_line": {"rings_of_3_4_5_or_7_atoms": {"5": 3}, "atoms_without_their_four_usual_neighbours": {"Ga bonded to 3 As and 1 Ga": 2}}, "shortest_and_longest_bonds_ang": {"Ga–As": [2.41, 2.56], "Ga–Ga": [2.48, 2.48]}, "least_and_greatest_bond_angle_deg": [88, 129]}, "at_the_core": {"ang_from_the_core's_middle": 0.8, "side": "the extra half-plane's (compressed)", "clean_site's_Voronoi_volume_percent_over_the_crystal's": -0.4, "clean_site's_neighbours": {"As": 3, "Ga": 1}, "electron's_potential_energy_at_the_clean_site_over_the_far_atoms'_eV": 0.65, "nearest_atoms": "3 As at 2.19–2.20 Å", "ang_off_its_site": 0.78, "host_atoms_that_moved_over_0.3_bonds": 1, "Lowdin_charge_e": 1.34, "moment_added_to_the_cell_muB": 0.0, "charge_correction_eV": 0.06, "atoms": ["Be 0.00 0.00 0.00", "As 0.02 2.19 0.06", "As 1.89 -1.02 -0.45", "As -1.90 -1.01 0.47", "Ga -3.13 -0.24 -1.59", "Ga 3.18 -0.22 1.53", "Ga -1.11 3.05 -1.92", "Ga 2.27 3.08 -0.13", "Ga -1.15 3.08 2.03", "Ga -1.80 -3.46 0.74", "Ga 1.77 -3.48 -0.78", "Ga 3.24 -0.24 -2.34", "Ga -3.23 -0.23 2.38", "Ga -0.02 -0.02 4.05", "As -1.95 -1.03 -3.61", "As 2.05 -1.09 3.57", "As -3.38 2.20 -1.75"]}, "in_the_perfect_crystal": {"nearest_atoms": "4 As at 2.29 Å", "ang_off_its_site": 0.0, "host_atoms_that_moved_over_0.3_bonds": 0, "Lowdin_charge_e": 1.36, "moment_added_to_the_cell_muB": 0.0, "charge_correction_eV": 0.05, "atoms": ["Be 0.00 0.00 0.00", "As 0.00 2.29 0.00", "As -2.16 -0.76 0.00", "As 1.08 -0.76 -1.87", "As 1.08 -0.76 1.87", "Ga -3.42 -0.02 -1.95", "Ga -1.12 3.23 -1.95", "Ga -2.30 -3.20 0.00", "Ga -3.42 -0.02 1.96", "Ga -1.12 3.24 1.96", "Ga 1.15 -3.20 -1.99", "Ga 1.15 -3.20 1.99", "Ga 2.26 3.24 0.00", "Ga 3.41 -0.02 -1.99", "Ga 3.41 -0.02 1.99", "Ga 0.03 -0.02 -3.95", "Ga 0.03 -0.02 3.95"]}}, "run_times": ["r²SCAN relaxation of the host alone in the dipole's cell, with a search for lower electronic states, in our DFT code (576 atoms): 48 s on one H200.", "a search of a defect's sites and shapes, with the learned potential PET-MAD, 2 runs (576 atoms): 124 to 207 s each on 16 vCPUs (AMD EPYC, Intel Xeon).", "r²SCAN relaxation of the defect in the dipole's cell, with a search for lower electronic states, in our DFT code, 12 runs (576 atoms): 40 to 251 s each on one H200.", "relaxations with a learned potential, and not DFT, 8 runs (576 atoms): 4 to 10 s each on one shared H100.", "r²SCAN relaxation of the defect in the dipole's cell, with a search for lower electronic states, in our DFT code, 10 runs (576 atoms): 48 to 117 s each on one H100.", "r²SCAN relaxation of the host after the guest has left, in the dipole's cell, with a search for lower electronic states, in our DFT code (576 atoms): 71 s on one H200.", "r²SCAN relaxation of the host after the guest has left, in the dipole's cell, with a search for lower electronic states, in our DFT code, 2 runs (576 atoms): 71 to 81 s each on one H100.", "HSE06 single point of the defect in the dipole's cell, with a search for lower electronic states, in our DFT code (576 atoms): 102 s on one H100.", "HSE06 single point of the host alone in the dipole's cell, with a search for lower electronic states, in our DFT code (576 atoms): 93 s on one H100.", "HSE06 single point of the defect in the dipole's cell, with a search for lower electronic states, in our DFT code, 2 runs (576 atoms): 85 to 86 s each on one H200.", "r²SCAN relaxation of carriers that the clean core traps, in the dipole's cell, with a search for lower electronic states, in our DFT code, 2 runs (576 atoms): 45 to 261 s each on one H200.", "HSE06 single point of carriers that the clean core traps, in the dipole's cell, with a search for lower electronic states, in our DFT code (576 atoms): 93 s on one H200.", "dielectric-dependent r²SCAN hybrid single point of the defect in the dipole's cell, with a search for lower electronic states, in our DFT code (576 atoms): 107 s on one H200.", "dielectric-dependent r²SCAN hybrid single point of the host alone in the dipole's cell, with a search for lower electronic states, in our DFT code (576 atoms): 113 s on one H200.", "r²SCAN relaxation of the host alone in the perfect supercell, with a search for lower electronic states, in our DFT code (576 atoms): 41 s on one H100.", "r²SCAN relaxation of the defect in the perfect supercell, with a search for lower electronic states, in our DFT code, 3 runs (576 atoms): 48 to 88 s each on one H200.", "HSE06 single point of the defect in the perfect supercell, with a search for lower electronic states, in our DFT code (576 atoms): 93 s on one H200.", "HSE06 single point of the host alone in the perfect supercell, with a search for lower electronic states, in our DFT code (576 atoms): 87 s on one H200.", "dielectric-dependent r²SCAN hybrid single point of the defect in the perfect supercell, with a search for lower electronic states, in our DFT code (576 atoms): 117 s on one H200.", "dielectric-dependent r²SCAN hybrid single point of the host alone in the perfect supercell, with a search for lower electronic states, in our DFT code (576 atoms): 114 s on one H200."]}